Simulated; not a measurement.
{"formula": "YSc5N6", "space_group": "C2/m", "property": "band gap under pressure", "method": {"name": "r²SCAN, from cells of slightly less and more volume with the shape and atoms relaxed, at 0 K", "program": "dft", "known_error": "In our tests of r²SCAN on nine mostly stiff crystals without moments, the gap's dE/d ln V was on average 1.0 eV from the measured one and its dE/dP 7 meV per GPa, though a soft crystal's error per GPa can be many times that."}, "caution": "The crystal's structure or ground state is in some doubt; see the notes after the results.", "values": {"gap_slope_with_pressure_meV_per_GPa": -8.9, "gap_slope_with_log_volume_eV": 1.8, "least_direct_gap_slope_with_log_volume_eV": 2.11, "hydrostatic_bulk_modulus_GPa": 202}, "structure": {"cell": {"a": 5.6, "b": 9.701, "c": 5.595, "beta": 109.46}, "sites": [["Y", "2a", 0, 0, 0], ["Sc", "2d", 0, 0.5, 0.5], ["Sc", "4g", 0, 0.3337, 0], ["Sc", "4h", 0, 0.1689, 0.5], ["N", "4i", 0.2582, 0, 0.7446], ["N", "8j", 0.2434, 0.3284, 0.7453]], "relaxed_in": "r²SCAN", "starting_structure": "a calculated one from the Alexandria database"}, "ground_state": {"method": "r²SCAN", "program": "dft", "energy_above_hull_meV_per_atom": 39, "band_gap_eV": 0.38, "magnetic_order": "none"}, "notes_on_the_results": {"notes": ["With 1% less and more volume (steps of 0.01 in ln V), and the shape and atoms relaxed, the pressure changes by +2.07 and −1.98 GPa, which is a bulk modulus of 202 GPa. Each 1% of volume changes a by 0.33%, b by 0.34% and c by 0.33%, and the angles too.", "The r²SCAN gap changes by −18 meV when squeezed and by +18 meV when stretched, so dE/d ln V is 1.80 eV and dE/dP is −8.9 meV per GPa.", "The least direct gap changes by −22 meV when squeezed and by +21 meV when stretched, so its dE/d ln V is 2.11 eV and its dE/dP is −10.4 meV per GPa.", "The remaining notes are on the crystal's structure and ground state.", "In r²SCAN, a gap as narrow as this crystal's is often half the real one, or less."]}, "run_times": {"this_property": ["r²SCAN relaxation in a fixed cell, 7 runs (12 atoms, 288 k-points): from 7 s (1 step) to 27 s (3 steps) on 16 vCPUs (AMD EPYC), summing to 1.8 min.", "r²SCAN single point with band energies, 3 runs (12 atoms, 180 k-points): from 6 s (bands at 80 k-points) to 6 s (bands at 75 k-points) on 16 vCPUs (AMD EPYC), summing to 18 s.", "Together these used 33 vCPU-minutes."]}}